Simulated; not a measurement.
{"formula": "Cs3Sc2US6", "space_group": "C2/m", "property": "plasma frequency and Fermi velocity", "method": {"name": "r²SCAN+rVV10", "program": "The DFT code and BoltzTraP2 26.3.1", "known_error": "In our tests on 28 metals, its plasma frequencies missed the measured ones by 13% in the median and were mostly too high, most of all in the magnets Fe and FeSn, at 1.7 and 2.6 times the measured."}, "notes": ["BoltzTraP2 interpolated the bands from 498 irreducible k-points. The sums over the Fermi surface are at 300 K, without spin–orbit coupling. The plasma frequency is Drude's, unscreened. All electrons are taken to have one mean free path λ, which isn't calculated. Correlations that make electrons heavier are left out.", "In reality an actinide's 5f bands are much changed by spin–orbit coupling and by correlation, which are left out, so these figures are only a rough guide wherever those bands reach the Fermi level.", "These are the figures of the magnetic order that is given, and can change much with that order.", "The remaining notes are on the crystal's structure and ground state.", "A partly filled 5f shell has several states in r²SCAN, and a calculation can end in one that is up to 0.1 eV per atom above the lowest, with another gap and another ranking of the magnetic orders.", "The ground state's moments on uranium are the spins alone, without the orbital moments that spin–orbit coupling brings. The real moments on uranium, and their order, may be quite different, or they may vanish.", "r²SCAN puts the filled 5f levels of uranium too high and the empty ones too low, which can close a gap, and then makes its magnetic order unreliable.", "r²SCAN+rVV10 can give a metal moments that are too large, or that the real one lacks, and can choose the wrong order."], "caution": "Some of these results are doubtful; see the notes after them.", "values": {"plasma_frequency_eV": 0.52, "rms_fermi_velocity_1e5_m_per_s": 1.51, "resistivity_times_mean_free_path_1e-16_ohm_m2": 367, "lowest_plasma_frequency_eV": 0.4, "highest_plasma_frequency_eV": 0.58, "resistivity_times_mean_free_path_along_best_axis_1e-16_ohm_m2": 277, "resistivity_times_mean_free_path_along_worst_axis_1e-16_ohm_m2": 716, "spin_polarisation_of_current_percent": 95}, "structure": {"cell": {"a": 6.863, "b": 11.884, "c": 8.298, "beta": 106.01}, "sites": [["Cs", "2a", 0, 0, 0], ["Cs", "4g", 0, 0.3354, 0], ["Sc", "4h", 0, 0.1668, 0.5], ["U", "2d", 0, 0.5, 0.5], ["S", "4i", 0.2086, 0, 0.6774], ["S", "8j", 0.2348, 0.3247, 0.6785]], "relaxed_in": "r²SCAN+rVV10", "starting_structure": "a calculated one from the Alexandria database"}, "ground_state": {"method": "r²SCAN+rVV10", "program": "dft", "energy_above_hull_meV_per_atom": 13, "magnetic_order": "ferromagnetic", "kind_of_order_is_decided_in_this_method": false}, "notes_on_the_results": {"notes": ["The plasma frequency is 0.58 eV at 2° from a, 0.56 along b and 0.40 at 2° from the normal to the ab plane, with a root mean square of 0.52.", "The resistivity times λ is 277 × 10⁻¹⁶ Ω m² along a, 317 along b and 716 normal to the ab plane, with a harmonic mean of 367.", "The mean plasma frequency is 0.51 eV for the majority spin and 0.08 eV for the minority spin, which add in squares. In these sums the two spins have 0.12 and 0.00 states per eV and atom. With one relaxation time, the current's spin polarisation is 95%, in favour of the majority spin.", "In this method it has few carriers, whose number rests on a slight overlap of the bands, so these figures are only rough.", "The remaining notes are on the crystal's structure and ground state.", "The magnetic order is undecided, since the lowest states are too close to rank with confidence.", "The ground state's bands, in r²SCAN+rVV10, touch or overlap only slightly, and that functional can close a real gap."]}, "run_times": {"this_property": ["r²SCAN+rVV10 single point with band energies, 5 runs (12 atoms, 384 k-points, spin-polarised): from 57 s (bands at 72 k-points) to 2.0 min (bands at 498 k-points) on 16 vCPUs (Intel Xeon), summing to 7.0 min.", "BoltzTraP2, band interpolation and Boltzmann transport, 3 runs (12 atoms, 9 bands): from 4 s (72 irreducible k-points) to 4 s (498 irreducible k-points) on 4 vCPUs (AMD EPYC), summing to 12 s.", "Together these used 1.9 vCPU-hours."]}}